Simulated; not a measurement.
{"material": "amorphous Sb₁₈As₈Te₄₇Se₂₇", "family": "infrared chalcogenide glasses", "design": {"base": "Te", "second": "As", "second_percent": 8, "third": "Se", "third_percent": 27, "fourth": "Sb", "fourth_percent": 18}, "nominal_atomic_percent": {"As": 8.0, "Sb": 18.0, "Se": 27.0, "Te": 47.0}, "method": "One cell of this glass, which learned potentials quenched from the melt and DFT then relaxed. One cell's values scatter about the glass's. The melts were cooled under a load, which was chosen to bring six trial glasses near their measured densities. So fast a quench leaves more disorder than a real glass has, and the composition may really crystallise or unmix. The cells were relaxed in r²SCAN+rVV10 at one k-point, without spin, first by VASP and then more tightly by our DFT code, which moved this cell's atoms by up to 1.67 Å. The density, the neighbours, the spectrum and HSE06's levels are our DFT code's, of the cells as it left them. The moduli, the formation energy and any dielectric constant are VASP's, of the cells as VASP had left them. A cell counts as relaxed if no force is over 0.15 eV/Å. A learned potential proposes how the ions follow a strain or a field, and directions in which it slides are pinned. That can leave one cell's modulus a fifth too high. The moduli are Voigt's averages, an upper bound. Neighbours are counted within 0.4 Å of the sum of their covalent radii but not across four-membered rings, and their means are over the atoms. The mean bond length averages each kind of bond's median. The formation energy is from the elements' crystals and molecules, whose runs had their own cutoff and k-meshes, with no correction. The electrons' responses are plain r²SCAN's. The spectrum is our DFT code's, of independent electrons on a 2×2×2 mesh, with the empty bands raised by HSE06's shift. Tauc's line is fitted where α is 100,000 to 400,000 per cm. The index is at 1550 nm, from that spectrum alone. The index leaves out the defects' absorption, below the Tauc gap or under 0.25 eV in r²SCAN. From that cut up to the foot of the range of Tauc's fit, or to 0.2 eV above the cut if that is higher, ε₂ is capped by a curve of Tauc's form, (1 − cut/E)², which is scaled to meet the spectrum there, so that ε₂ falls to zero with no step. That shape is a choice. The cut, and the share of ε₂ that the cap keeps, are the whole glass's. A nearly gapless cell's index can be a fifth from the others'. In plain r²SCAN this cell's gap is 0.37 eV at Γ, but 0.27 eV on the spectrum's mesh, so a gap at Γ overstates its band gap.", "check_against_measurements": {"summary": "Against measurements on chalcogenide films and glasses, this method's mean error, and its root-mean-square error in a change, were: density 3% low and 4% (32 cases, and 1 with no value); Young's modulus 14% low and 20% (32 cases); index 7% high and 11% (18 cases); dielectric constant κ 4% high and 24% (8 cases, and 2 with no value); Tauc gap 22% low and 29% (27 cases). Over amorphous materials of all sorts, they were 1% high and 2% for 50 bond lengths, and 1% high and 13% for 53 coordination numbers. Between like materials the Tauc gap did no better than predicting no change. There were too few cases to judge dielectric constant κ. No formation energy or thermal conductivity was compared. The check didn't have the cap on the spectrum, or our DFT code's relaxation, spectra and levels, so the errors with those are untested.", "properties": {"density": {"bar": "met", "least_change_taken_as_resolved": "10%"}, "Young's modulus": {"bar": "missed, with an error in a change of 20%, against a bar of 13% and 44% for predicting no change", "least_change_taken_as_resolved": "22%"}, "refractive index": {"bar": "missed, with an error in a change of 11%, against a bar of 3.5% and 22% for predicting no change", "least_change_taken_as_resolved": "13%"}, "mean bond length": {"bar": "missed, with an error in a change of 2.7% among films, against a bar of 2% and 22% for predicting no change", "least_change_taken_as_resolved": "4%"}, "mean coordination number": {"bar": "missed, with an error in a change of 13% (15% among films), against a bar of 10% and 69% for predicting no change", "least_change_taken_as_resolved": "17%"}}, "failed": {"Tauc gap, between like materials": "an error in a change of 29%, against a bar of 9% and 24% for predicting no change"}}, "atoms_in_the_cell": {"As": 8, "Sb": 18, "Se": 27, "Te": 47}, "density_g_per_cm3": 5.441, "youngs_modulus_gpa": null, "mean_coordination": 2.48, "mean_bond_length_angstrom": 2.725, "formation_energy_ev_per_atom": -0.0, "refractive_index": 4.01, "tauc_gap_ev": 0.933, "bulk_modulus_gpa": null, "shear_modulus_gpa": null, "hse06_gap_between_levels_at_gamma_ev": 0.525, "failures": ["It gave no response to a field. As VASP had left it, its gap in r²SCAN is under 0.25 eV, which is too narrow for a finite field."], "structure_from_the_learned_potential": {"cubic_cell_side_angstrom": 14.811, "positions_angstrom": {"As": [[7.158, 5.729, 1.866], [13.786, 5.985, 9.362], [2.443, 12.252, 2.706], [7.904, 8.857, 0.195], [10.511, 0.513, 7.448], [0.559, 5.957, 0.787], [0.278, 6.849, 3.098], [10.285, 14.19, 1.332]], "Sb": [[0.691, 7.107, 12.545], [7.277, 2.222, 6.721], [7.018, 1.812, 1.503], [12.657, 12.582, 8.2], [6.899, 7.849, 11.674], [2.245, 3.566, 6.536], [14.537, 11.241, 0.216], [7.09, 12.779, 0.506], [13.588, 14.753, 3.238], [1.383, 0.423, 8.623], [10.752, 12.243, 4.928], [14.107, 12.306, 11.498], [7.179, 11.494, 4.303], [14.329, 10.57, 4.18], [10.923, 10.223, 13.014], [9.572, 4.137, 9.549], [3.043, 6.5, 9.291], [10.885, 4.2, 5.735]], "Se": [[14.04, 0.018, 0.694], [8.609, 7.605, 2.147], [12.388, 12.4, 13.524], [9.32, 10.08, 4.421], [11.448, 1.277, 2.324], [13.223, 10.451, 9.88], [0.912, 10.585, 12.762], [0.506, 7.808, 9.94], [9.006, 0.458, 14.42], [9.113, 7.612, 13.234], [8.137, 1.963, 9.182], [8.4, 13.841, 2.92], [12.448, 10.625, 6.157], [0.259, 1.877, 6.565], [4.965, 14.434, 0.848], [4.138, 2.161, 7.822], [1.591, 10.1, 2.013], [1.464, 4.336, 8.881], [12.701, 11.987, 2.675], [9.419, 1.305, 5.463], [5.558, 7.483, 14.045], [10.83, 2.937, 11.56], [12.499, 14.654, 6.276], [11.731, 3.473, 8.128], [0.492, 12.802, 8.361], [5.481, 5.397, 8.678], [1.047, 12.867, 4.612]], "Te": [[5.867, 13.219, 9.92], [13.845, 3.836, 0.622], [13.927, 7.04, 6.303], [11.637, 7.008, 10.752], [11.66, 5.566, 0.065], [2.213, 3.127, 12.302], [12.719, 8.068, 2.748], [0.718, 0.305, 12.438], [4.65, 14.54, 3.465], [3.564, 11.166, 5.474], [1.679, 9.728, 7.019], [8.93, 3.855, 2.343], [4.274, 7.819, 3.175], [2.961, 14.117, 11.105], [2.077, 2.374, 0.996], [3.239, 5.774, 12.318], [9.785, 10.773, 0.681], [5.834, 10.707, 1.976], [6.555, 10.08, 8.474], [6.469, 5.065, 11.022], [13.909, 4.856, 11.858], [5.877, 11.415, 12.916], [11.177, 7.039, 5.966], [9.999, 3.595, 13.922], [14.505, 4.727, 4.592], [3.747, 14.689, 6.702], [6.537, 13.808, 7.23], [2.887, 4.993, 1.484], [4.034, 9.532, 13.846], [10.604, 9.264, 9.339], [8.184, 7.843, 8.658], [9.367, 11.601, 11.015], [13.245, 8.671, 0.082], [2.56, 7.204, 6.474], [1.055, 2.01, 3.577], [11.865, 14.394, 10.459], [13.928, 1.425, 10.294], [1.649, 13.903, 0.548], [5.556, 9.153, 5.524], [4.681, 1.741, 12.521], [5.834, 5.769, 4.183], [4.446, 9.257, 10.066], [7.812, 14.019, 11.782], [5.148, 2.517, 3.693], [9.372, 12.757, 7.563], [8.282, 4.932, 6.441], [6.086, 3.518, 14.199]]}}, "structure_relaxed_by_dft": {"cubic_cell_side_angstrom": 14.938, "positions_angstrom": {"As": [[7.753, 5.769, 1.774], [14.188, 5.699, 9.537], [2.512, 12.087, 2.703], [7.918, 9.014, 0.221], [10.886, 0.776, 7.874], [0.675, 6.029, 1.086], [14.8, 7.088, 3.167], [10.367, 14.457, 1.466]], "Sb": [[0.134, 8.305, 12.139], [7.992, 1.926, 6.27], [7.135, 1.765, 1.11], [12.81, 12.353, 8.348], [6.532, 7.541, 12.125], [2.462, 3.664, 6.894], [14.54, 10.716, 0.36], [7.268, 12.744, 14.919], [13.745, 14.799, 3.444], [0.808, 14.842, 8.339], [10.991, 12.597, 4.945], [14.495, 12.205, 11.726], [7.273, 12.594, 4.094], [14.587, 10.386, 4.183], [11.185, 10.245, 12.971], [10.17, 4.303, 9.681], [3.136, 6.826, 9.337], [11.146, 4.388, 5.751]], "Se": [[14.357, 14.793, 0.92], [8.84, 7.866, 2.162], [12.711, 12.22, 13.909], [9.215, 10.846, 4.362], [11.845, 1.344, 2.114], [13.139, 10.167, 10.867], [1.511, 10.489, 12.495], [0.394, 7.912, 9.553], [9.211, 0.561, 14.593], [8.89, 7.756, 13.262], [8.755, 1.656, 8.799], [8.601, 14.684, 3.21], [12.546, 10.738, 5.952], [0.191, 2.448, 6.916], [5.188, 14.909, 0.696], [3.966, 1.827, 7.983], [1.771, 9.847, 2.243], [2.219, 4.299, 9.382], [13.026, 11.42, 2.36], [10.48, 1.444, 5.534], [5.567, 7.189, 14.642], [10.693, 2.626, 11.63], [13.482, 14.437, 6.883], [12.136, 3.613, 8.121], [0.47, 12.225, 8.953], [5.689, 5.972, 8.823], [0.937, 12.752, 4.446]], "Te": [[5.885, 13.463, 10.207], [14.236, 3.787, 0.828], [13.721, 7.206, 6.582], [11.889, 6.558, 10.578], [11.128, 5.193, 0.361], [1.894, 4.359, 12.891], [12.255, 7.591, 2.626], [0.803, 0.639, 12.476], [4.627, 14.776, 3.251], [3.899, 11.03, 5.481], [1.77, 9.702, 6.835], [9.589, 3.979, 2.452], [4.467, 7.626, 2.879], [2.857, 14.262, 11.014], [1.713, 2.384, 1.375], [2.858, 6.851, 12.38], [9.674, 11.024, 0.477], [6.034, 11.163, 1.967], [6.297, 10.038, 8.386], [6.343, 4.849, 11.099], [14.146, 4.96, 12.106], [6.022, 10.974, 12.934], [11.035, 7.286, 5.979], [9.579, 4.369, 13.152], [14.476, 5.126, 4.882], [3.767, 14.629, 6.577], [6.292, 13.855, 7.433], [2.768, 4.847, 2.342], [4.3, 9.421, 14.418], [10.074, 9.866, 9.209], [7.992, 7.982, 9.237], [9.578, 11.805, 11.117], [12.922, 8.088, 14.879], [2.505, 7.155, 6.447], [0.807, 1.893, 4.121], [12.034, 14.128, 10.695], [14.024, 1.196, 10.36], [1.469, 13.294, 0.403], [5.537, 8.9, 5.268], [4.155, 1.614, 12.475], [6.227, 5.718, 3.931], [4.017, 9.825, 9.826], [6.676, 0.678, 11.763], [5.193, 2.58, 3.606], [9.802, 13.255, 7.457], [8.423, 4.731, 6.418], [5.938, 3.422, 13.993]]}}, "structure_as_vasp_had_left_it": {"cubic_cell_side_angstrom": 14.884, "positions_angstrom": {"As": [[7.448, 5.697, 1.761], [13.912, 6.081, 9.419], [2.5, 11.936, 2.846], [7.812, 9.001, 0.262], [10.787, 0.823, 7.631], [0.522, 5.879, 1.001], [14.73, 6.88, 3.174], [10.369, 14.275, 1.276]], "Sb": [[0.552, 7.231, 12.734], [7.483, 2.35, 6.485], [7.116, 1.81, 1.331], [12.887, 12.773, 8.322], [6.696, 7.793, 11.878], [2.387, 3.742, 6.71], [14.465, 10.682, 0.279], [6.989, 12.802, 0.075], [13.598, 14.646, 3.42], [1.632, 0.457, 8.806], [10.863, 12.56, 4.956], [14.489, 12.099, 11.598], [7.235, 12.293, 4.068], [14.344, 10.45, 4.191], [10.914, 10.211, 13.016], [9.695, 4.252, 9.365], [3.105, 6.713, 9.44], [10.961, 4.354, 5.579]], "Se": [[14.299, 14.701, 0.87], [8.701, 7.724, 2.146], [12.752, 12.204, 13.67], [9.195, 10.623, 4.507], [11.691, 1.231, 2.147], [13.363, 10.502, 9.866], [1.132, 10.281, 12.795], [0.582, 7.907, 10.151], [9.271, 0.663, 14.488], [8.983, 7.889, 13.183], [8.23, 2.087, 8.973], [8.628, 14.299, 3.112], [12.523, 10.846, 6.113], [0.373, 2.066, 6.862], [4.915, 14.626, 0.571], [4.394, 2.355, 7.826], [1.689, 9.779, 2.257], [1.635, 4.481, 9.059], [12.861, 11.634, 2.39], [9.836, 1.539, 5.525], [5.649, 7.294, 14.424], [10.747, 2.822, 11.399], [12.849, 0.125, 6.582], [11.902, 3.736, 7.988], [0.644, 12.934, 8.588], [5.541, 5.632, 8.763], [0.915, 12.704, 4.533]], "Te": [[6.074, 13.212, 10.068], [14.031, 3.68, 0.542], [13.79, 7.293, 6.488], [11.854, 7.045, 10.864], [11.311, 5.363, 0.191], [2.344, 3.171, 12.575], [12.209, 7.616, 2.711], [0.943, 0.195, 12.615], [4.501, 14.571, 3.13], [3.936, 11.064, 5.6], [1.671, 9.923, 6.936], [9.049, 3.752, 2.482], [4.128, 7.623, 2.841], [3.253, 14.164, 11.189], [1.598, 2.236, 1.224], [3.233, 5.859, 12.384], [9.69, 10.95, 0.565], [5.971, 10.901, 1.961], [6.471, 9.848, 8.104], [6.441, 4.99, 11.075], [13.736, 4.979, 11.905], [5.814, 11.107, 12.908], [11.112, 7.304, 5.739], [9.658, 4.345, 13.117], [14.425, 4.946, 4.961], [3.896, 0.074, 6.773], [6.581, 13.972, 7.386], [2.686, 4.708, 2.058], [4.105, 9.344, 14.16], [10.561, 9.536, 9.462], [8.235, 7.924, 9.111], [9.462, 11.787, 11.079], [12.747, 7.944, 14.729], [2.29, 7.34, 6.648], [0.771, 1.864, 3.933], [12.135, 14.378, 10.721], [14.184, 1.349, 10.612], [1.353, 13.074, 0.468], [5.352, 8.767, 5.284], [4.788, 1.786, 12.595], [5.833, 5.668, 3.857], [4.342, 9.68, 9.775], [7.781, 14.36, 11.987], [4.991, 2.46, 3.426], [9.664, 13.173, 7.532], [8.38, 5.107, 6.476], [6.115, 3.68, 14.3]]}}, "notes_on_the_results": {"why_null": "Values of youngs_modulus_gpa, bulk_modulus_gpa and shear_modulus_gpa that aren't known to be sound are left out."}, "run_times": ["melt and quench on a learned NEP in LAMMPS, and an anneal on PET-MAD-S 1.6, 6 runs (100 atoms): 611 to 790 s each on 4 vCPUs (AMD EPYC).", "r²SCAN+rVV10 relaxation in our DFT code, 6 runs (100 atoms): 140 to 1,055 s each on 8 vCPUs (AMD EPYC).", "r²SCAN optical spectrum and HSE06 levels in our DFT code, 6 runs (100 atoms): 135 to 612 s each on 16 vCPUs (AMD EPYC, Intel Xeon)."]}